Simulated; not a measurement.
{"formula": "CaYAgSe3", "space_group": "P2_1/m", "property": "refractive index and optical absorption", "method": {"name": "r²SCAN by independent particles, moved to HSE06's gap, without excitons, local fields, phonons or spin–orbit coupling", "program": "dft", "known_error": "In our tests on 54 crystals with direct gaps over 1.2 eV, it missed the refractive index measured below the gap by 3% on average, while Abbe numbers were about a quarter too high, and absorption near the edge was often only half the measured."}, "notes": ["The onsets share the error of HSE06's gap. In our tests on 80 compounds of Cu or Ag, HSE06 missed the measured gap by 0.35 eV on average, and was usually too narrow.", "Coordinates of k are in the reciprocal axes of the conventional cell.", "The remaining notes are on the crystal's structure and ground state.", "r²SCAN puts Cu's and Ag's filled d levels too high, so such a compound's gap is typically 0.6 to 1.1 eV too narrow, and can close."], "caution": "Some of these results are doubtful; see the notes after them.", "structure": {"cell": {"a": 8.201, "b": 4.078, "c": 9.202, "beta": 103.26}, "sites": [["Ag", "2e", 0.0927, 0.25, 0.0823], ["Ca", "2e", 0.1974, 0.25, 0.7452], ["Y", "2e", 0.6759, 0.25, 0.6703], ["Se", "2e", 0.0877, 0.25, 0.3667], ["Se", "2e", 0.5743, 0.25, 0.3467], ["Se", "2e", 0.7312, 0.25, 0.9915]], "relaxed_in": "r²SCAN", "starting_structure": "a calculated one from the Open Quantum Materials Database"}, "values": {"refractive_index_at_long_wavelengths": 2.59, "electronic_permittivity": 6.7, "refractive_index_at_589_nm": 2.84, "refractive_index_at_589_nm_by_polarisation": {"perpendicular to the ab plane": 2.81, "along b": 2.86, "along a": 2.86}, "birefringence_at_long_wavelengths": 0.025, "birefringence_at_589_nm": 0.05, "abbe_number": null, "onset_of_direct_absorption_at_1_per_μm_eV": 2.23, "onset_above_band_gap_eV": 0.65, "onset_of_direct_absorption_at_10_per_μm_eV": 3.2, "direct_absorption_at_589_nm_per_μm": 0.55, "efficiency_of_an_ideal_solar_cell_0.5_μm_thick_by_direct_absorption_percent": 13.3}, "ground_state": {"method": "r²SCAN", "program": "dft", "energy_above_hull_meV_per_atom": 39, "magnetic_order": "none"}, "notes_on_the_results": {"notes": ["Every transition is moved up by 0.46 eV, which makes the least direct gap 1.62 eV, as in HSE06. The band gap in HSE06 is 1.59 eV, and without phonons nothing is absorbed between the two.", "The transition across r²SCAN's least direct gap, at the zone-boundary point k = (0, 0, 0.5), is weak: its Kane energy 2|p|²/m is 0.01 eV, as a mean over polarisations. The first transition at that point whose mean Kane energy is 1 eV or more lies 1.26 eV higher.", "Direct absorption that is under 1 per μm, but can still matter in a thick piece, begins at the least direct gap of 1.62 eV.", "Some polarisation reaches 1 per μm at 2.01 eV, and at 2.64 eV all of them do, a spread of 0.63 eV. The first polarisation lies along b and the last at 5° from c, 90° apart.", "Up to 9 eV, the mean ε₂, smoothed by 0.1 eV, has peaks of 9.7 at 4.1 eV and 8.1 at 5.9 eV.", "Light of 589 nm lies above the direct gap, so the index there is the real part of a complex one, which we haven't tested and which can change fast with the wavelength. The mean index rises by 0.2143 from 656 to 486 nm, for an Abbe number of 8.6, which doesn't count, since the crystal absorbs at or near those wavelengths.", "Sunlight (AM1.5G) offers 26.0 mA/cm² above the band gap of 1.59 eV, of which a film 500 nm thick on a mirror, with no reflection at its front, absorbs 11.5. With only the radiative loss of a perfect absorber with that gap, a film's efficiency would be 13.3%.", "The remaining notes are on the crystal's structure and ground state.", "The crystal's relaxation moved far from the starting structure."]}, "run_times": {"this_property": ["HSE06 single point with band energies (12 atoms, 48 k-points, bands at 2 k-points): 34 s on 16 vCPUs (AMD EPYC).", "r²SCAN single point with independent-particle optics (12 atoms, 60 k-points, 30-point k-mesh for the optics, 163 bands, k·p interpolation between the k-points): 79 s on 4 vCPUs (AMD EPYC).", "r²SCAN single point with independent-particle optics (12 atoms, 60 k-points, 1 k-point for the optics, 39 empty bands): 20 s on 4 vCPUs (AMD EPYC).", "Together these used 16 vCPU-minutes."]}}